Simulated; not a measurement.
{"formula": "CsRbGd2O4", "space_group": "P-6m2", "property": "altermagnetism and spin splitting", "method": {"name": "r²SCAN", "program": "dft", "known_error": "Its classing of a given order agreed with a second analysis for all 137 antiferromagnets in our tests, so it is as sure as the calculated order and structure."}, "notes": ["These values belong to the calculated collinear order, which may well not be the real one, and another order would have others.", "The remaining notes are on the crystal's structure and ground state.", "The gap in r²SCAN is typically 20 to 30% too narrow, by our tests.", "r²SCAN can choose the wrong magnetic order, or give one to a crystal that really has none."], "values": {"is_altermagnet": false, "largest_spin_moment_within_a_sphere_μB": 6.87, "best_other_order_less_best_altermagnet_meV_per_magnetic_atom": -4.1}, "structure": {"cell": {"a": 3.565, "c": 13.366}, "sites": [["Cs", "1a", 0, 0, 0], ["Rb", "1d", "1/3", "2/3", 0.5], ["Gd", "2i", "2/3", "1/3", 0.2569], ["O", "2g", 0, 0, 0.3433], ["O", "2h", "1/3", "2/3", 0.1709]], "relaxed_in": "r²SCAN", "starting_structure": "a calculated one from the Open Quantum Materials Database"}, "ground_state": {"method": "r²SCAN", "program": "dft", "energy_above_hull_meV_per_atom": 1, "magnetic_order": "antiferromagnetic"}, "notes_on_the_results": {"notes": ["In the calculated order, spins are opposed in 2/3 of the Gd–Gd pairs at 3.56 Å. The real crystal's pattern can be another.", "It isn't an altermagnet, since a translation takes one spin's atoms to the other's, which makes the two spins' bands the same at every k-point. Of the orders that were searched, the best altermagnet lies 4.1 meV per Gd higher. That compares the best order of each sort on the structure and k-points of the search's rougher runs, and so leaves out what each gains by relaxing."]}}